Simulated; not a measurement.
{"formula": "Ag2HgSiSe2S2", "space_group": "C2", "property": "surface energy and band edges", "of": {"face": "(1 1 0)", "terminations": ["Hg, with Se at 0.62 Å beneath it as cut", "S, with Ag at 0.54 Å, S at 1.07 Å and Si at 1.56 Å beneath it as cut"]}, "method": {"name": "r²SCAN on a slab", "program": "dft"}, "notes": ["The cut breaks 5.4 Hg–S (2.68 Å), 2.7 Ag–S (2.50 Å) and 2.7 Ag–Se (2.71 Å) bonds per nm², for the two new faces together.", "The slab's two sides differ, so its energy and stress are their means, and any pair of numbers is in the order of the terminations.", "The slab is bare and stoichiometric. A learned potential (PET-OMat) chose its cut.", "The values leave out spin–orbit coupling.", "The remaining notes are on the crystal's structure and ground state.", "r²SCAN puts Cu's and Ag's filled d levels too high, so such a compound's gap is typically 0.6 to 1.1 eV too narrow, and can close."], "caution": "Some of these results are doubtful; see the notes after them.", "values": {"mean_surface_energy_J_per_m2": null, "ionisation_energy_eV": null, "electron_affinity_eV": null}, "structure": {"cell": {"a": 13.01, "b": 5.686, "c": 5.719, "beta": 115.34}, "sites": [["Ag", "4c", 0.2474, 0, 0.2932], ["Hg", "2a", 0, 0.567, 0], ["Si", "2b", 0, 0.0476, 0.5], ["Se", "4c", 0.1254, 0.8135, 0.8263], ["S", "4c", 0.1044, 0.2489, 0.3724]], "relaxed_in": "r²SCAN", "starting_structure": "a calculated one from the Open Quantum Materials Database", "slab": {"atoms": 64, "thickness_A": 20.5, "surface_cell": {"a": 7.16, "b": 10.72, "gamma": 76.7}}}, "ground_state": {"method": "r²SCAN", "program": "dft", "energy_above_hull_meV_per_atom": 37, "magnetic_order": "none"}, "notes_on_the_results": {"notes": ["As cut, the slab has an electric field inside, from a polar cut or from charge that passes between its sides, and it wasn't relaxed. Another termination of this face needn't have one. Such a field tilts a slab's levels, and makes its energy depend on its thickness. So its figures are unreliable, and none is given as a value."], "on_the_method": {"known_error": "None applies, since it gives no value."}}, "run_times": {"this_property": ["The learned potential PET-OMat, first guess at the structure, which DFT may not use (8 atoms): 11 s on 4 vCPUs (AMD EPYC).", "The learned potential PET-OMat, screening and relaxations of candidate slabs, 3 runs (at most 128 atoms): from 73 s (1 face) to 8.0 min (15 faces) on 16 vCPUs (AMD EPYC), summing to 12 min.", "r²SCAN relaxation in a fixed cell, 9 runs (cell with vacuum): from 30 s (24 atoms, 16 k-points, 6 steps) to 3.3 min (64 atoms, 12 k-points, 8 steps) on 16 vCPUs (AMD EPYC), summing to 15 min.", "r²SCAN single point, 22 runs: from 16 s (16 atoms, 105 k-points) to 3.7 min (64 atoms, 48 k-points, cell with vacuum) on 16 vCPUs (AMD EPYC), summing to 27 min.", "r²SCAN single point, 5 runs: from 27 s (8 atoms, 150 k-points) to 61 s (16 atoms, 84 k-points) on 4 vCPUs (AMD EPYC), summing to 3.5 min.", "r²SCAN single point with band energies, 4 runs (cell with vacuum): from 60 s (32 atoms, 25 k-points, bands at 28 k-points) to 2.9 min (64 atoms, 12 k-points, bands at 17 k-points) on 16 vCPUs (AMD EPYC), summing to 7.3 min.", "r²SCAN single point with band energies, 2 runs (8 atoms, bands at 1 k-point): 10 s (75 k-points) and 15 s (5×5×5 k-mesh) on 4 vCPUs (AMD EPYC).", "HSE06 single point with band energies (8 atoms, 75 k-points, bands at 3 k-points): 32 s on 16 vCPUs (AMD EPYC).", "HSE06 single point, 4 runs (cell with vacuum): from 56 s (24 atoms, 9 k-points) to 4.1 min (48 atoms, 6 k-points) on 16 vCPUs (AMD EPYC), summing to 9.9 min.", "Together these used 19 vCPU-hours.", "These runs were for 6 cuts of its faces together."]}}